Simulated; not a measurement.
{"formula": "NbMo", "space_group": "Imma", "property": "optical response and colour of a metal", "method": {"name": "r²SCAN", "program": "dft", "known_error": "In our tests on 21 metals, its reflectance near 633 nm missed the measured one by 4 percentage points in the median, but by 19 to 28 in copper, TiN and AuAl₂, and in an earlier test by 38 in VN."}, "notes": ["The spectrum is that of independent particles, without local fields or spin–orbit coupling. The free electrons' damping isn't calculated, but taken as 0.1 eV. The transitions between bands are smeared by 0.1 eV, and their lifetimes, which would smooth peaks and dips, are left out.", "A reflectance is a flat surface's at normal incidence, and the colour is that of its mirror reflection in daylight. They and ε are means over polarisations. The film is free-standing and has that mean ε, and the sunlight is AM1.5G. The sphere is far smaller than the wavelength, and a value for a range is a mean over photon energy.", "The lowest plasmon is taken as the first energy at which ε₁ rises through zero with an ε₂ under 2, or under 5 if that zero is sharp. The strongest peak of energy loss can lie far higher. Over 8 eV ε₁ often grazes zero, so the plasmon can be many eV wide, and another zero could have counted. Its energy hasn't been tested against measurement."], "values": {"unscreened_plasma_energy_of_free_electrons_eV": 7.31, "least_unscreened_plasma_energy_over_polarisations_eV": 7.08, "polarisation_of_plasmon_and_onset": "none, as they are those of the mean ε", "lowest_plasmon_eV": 11.03, "interband_onset_eV": null, "reflectance_percent": {"450 nm": 59, "550 nm": 58, "633 nm": 59, "650 nm": 60}, "permittivity_at_633_nm": {"ε1": -1.9, "ε2": 26}, "interband_ε2": {"0.5 eV": 50, "0.75 eV": 62, "1 eV": 46, "1.25 eV": 35, "1.5 eV": 29, "2 eV": 25, "3 eV": 22, "5 eV": 21}, "plasmonic_quality_−ε1/ε2_at_633_nm": 0.07, "colour_CIELAB": {"L*": 81, "a*": 0, "b*": 0, "C*": 1}, "sunlight_absorbed_by_an_opaque_piece_percent": 33, "daylight_through_a_10_nm_film_percent": 16, "width_of_hyperbolic_range_eV": 0.0, "absorption_of_a_small_sphere_in_water_um2_per_um3": {"400 to 700 nm": 10, "700 to 1350 nm": 3.7}, "mean_interband_ε2_from_800_to_2500_nm": 44}, "structure": {"cell": {"a": 3.214, "b": 4.515, "c": 9.21}, "sites": [["Nb", "4e", 0, 0.25, 0.1206], ["Mo", "4e", 0, 0.25, 0.6296]], "relaxed_in": "r²SCAN", "starting_structure": "a calculated one from the Alexandria database"}, "ground_state": {"method": "r²SCAN", "program": "dft", "energy_above_hull_meV_per_atom": 9, "magnetic_order": "none"}, "notes_on_the_results": {"notes": ["The free electrons' plasma energy is 7.31 eV (7.7 along a, 7.2 along b and 7.1 along c). The mean ε₁ first rises through zero at 2.27 eV, but with an ε₂ of 26 that is too damped to count as a plasmon. The lowest zero that is sharp, or has little loss, is the plasmon at 11.03 eV.", "Up to 8 eV, the mean ε₂ of the transitions between bands has a local peak of 24 at 4.7 eV. It is already over 1 at 0.3 eV, the lowest energy that is looked at, so no onset is given. A clear window, in which it stays under 1 just above the plasmon, is looked for only where the plasmon lies under 5 eV.", "The absorption of a small sphere of it in water has no strong, clear peak between 0.5 and 5 eV, but rises to 22 μm² per μm³ by 5 eV. The sphere's plasmon needs ε₁ near −3.5 and a small ε₂.", "From 3.48 eV to 4.07 eV, ε₁ is negative for one polarisation and positive for another, and that is the widest of several such stretches. But to count as hyperbolic it has to be larger in size than ε₂ in both, and no such range is 0.05 eV wide. Within that stretch it comes nearest at 3.76 eV, where ε is 0.68 + 21i along a, 1.6 + 20i along b and −1.7 + 19i along c.", "The remaining notes are on the crystal's structure and ground state.", "The crystal lies 9 meV per atom above another structure of this formula, one from OQMD in space group Pm-3m."]}, "run_times": {"this_property": ["r²SCAN single point with independent-particle optics (4 atoms, 960 k-points, 480-point k-mesh for the optics, 69 bands, k·p interpolation between the k-points): 92 s on 4 vCPUs (Intel Xeon)."]}}